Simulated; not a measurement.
{"formula": "In3Al", "space_group": "R-3m", "property": "plasma frequency and Fermi velocity", "method": {"name": "r²SCAN", "program": "The DFT code and BoltzTraP2 26.3.1", "known_error": "In our tests on 28 metals, its plasma frequencies missed the measured ones by 13% in the median and were mostly too high, most of all in the magnets Fe and FeSn, at 1.7 and 2.6 times the measured."}, "notes": ["BoltzTraP2 interpolated the bands from 4743 irreducible k-points. The sums over the Fermi surface are at 300 K, without spin–orbit coupling. The plasma frequency is Drude's, unscreened. All electrons are taken to have one mean free path λ, which isn't calculated. Correlations that make electrons heavier are left out."], "values": {"plasma_frequency_eV": 9.51, "rms_fermi_velocity_1e5_m_per_s": 13.6, "resistivity_times_mean_free_path_1e-16_ohm_m2": 7.77, "lowest_plasma_frequency_eV": 8.65, "highest_plasma_frequency_eV": 9.91, "resistivity_times_mean_free_path_along_best_axis_1e-16_ohm_m2": 7.28, "resistivity_times_mean_free_path_along_worst_axis_1e-16_ohm_m2": 8.96}, "structure": {"cell": {"a": 3.239, "c": 31.652}, "sites": [["In", "3a", 0, 0, 0], ["In", "6c", 0, 0, 0.243], ["Al", "3b", 0, 0, 0.5]], "relaxed_in": "r²SCAN", "starting_structure": "a calculated one from the Alexandria database"}, "ground_state": {"method": "r²SCAN", "program": "dft", "energy_above_hull_meV_per_atom": 131, "magnetic_order": "none"}, "notes_on_the_results": {"notes": ["The plasma frequency is 9.91 eV in the ab plane and 8.65 along c, with a root mean square of 9.51. On their own k-mesh, these sums have 0.45 states per eV and atom at the Fermi level.", "The resistivity times λ is 7.28 × 10⁻¹⁶ Ω m² in the ab plane and 8.96 along c, with a harmonic mean of 7.77.", "The remaining notes are on the crystal's structure and ground state.", "Another structure of this formula, one built by analogy with a form of TlIn₃, in space group P4/mmm, lies 9 meV per atom below the crystal."]}, "run_times": {"this_property": ["r²SCAN single point with band energies, 7 runs (4 atoms, 432 k-points): from 9 s (bands at 88 k-points) to 14 s (bands at 515 k-points) on 4 vCPUs (AMD EPYC), summing to 83 s.", "r²SCAN single point with band energies, 3 runs (4 atoms, 432 k-points): from 9 s (bands at 1,456 k-points) to 14 s (bands at 2,371 k-points) on 16 vCPUs, summing to 34 s.", "BoltzTraP2, band interpolation and Boltzmann transport, 4 runs (4 atoms): from 9 s (5 bands, 88 irreducible k-points) to 17 s (6 bands, 1,456 irreducible k-points) on 4 vCPUs (AMD EPYC), summing to 47 s.", "BoltzTraP2, band interpolation and Boltzmann transport (4 atoms, 6 bands, 4,743 irreducible k-points): 75 s on 32 vCPUs (AMD EPYC).", "Together these used 58 vCPU-minutes."]}}